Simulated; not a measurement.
{"formula": "MgZnPbAs2", "space_group": "P3m1", "property": "relaxed structure and formation energy", "method": {"name": "r²SCAN", "program": "dft", "known_error": "On compounds other than oxides and halides in our tests, it missed measured formation enthalpies by 0.06 eV per atom and volumes by 1.6% on average. Its competing phases and elements may have used any of our builds. Put on one zero, their energies agreed within 0.13 meV per atom in nine of ten, but about one magnetic run in fifty ended in another state."}, "notes": ["A learned potential took the relaxation's first steps, and DFT finished it. No distortion of lower symmetry was looked for, except any that an order of spins or orbitals brings, so the crystal may be unstable against one.", "The hull is built from a list of measured and predicted phases of these elements, in the same method. Most of those were relaxed by a learned potential and then loosely by DFT, which in a few left the potential's cell as it was.", "Without spin–orbit coupling, which lowers free atoms of Tl, Pb, Bi and Po, the cohesive energy is too high.", "A label such as As1 counts that element's sites, in the structure's order.", "Our list of phases has no other structure of this formula, so none was compared.", "Without spin–orbit coupling, the gap in r²SCAN of a compound of Pb, Bi or Po can be far wider than the real one, as it is in PbTe and Bi₂Te₃.", "With spin–orbit coupling a gap in r²SCAN is usually too narrow, so it needn't be nearer the real one than the gap without."], "caution": "Some of these results are doubtful; see the notes after them.", "structure": {"cell": {"a": 4.295, "c": 7.28}, "sites": [["Mg", "1a", 0, 0, 0], ["Zn", "1b", "1/3", "2/3", 0.2573], ["Pb", "1c", "2/3", "1/3", 0.6282], ["As", "1a", 0, 0, 0.3606], ["As", "1b", "1/3", "2/3", 0.8854]], "relaxed_in": "r²SCAN", "before_relaxation": {"source": "a calculated one from the Open Quantum Materials Database", "space_group": "P3m1", "cell": {"a": 4.339, "c": 7.271}, "sites": [["Mg", "1a", 0, 0, 0], ["Zn", "1b", "1/3", "2/3", 0.2582], ["Pb", "1c", "2/3", "1/3", 0.6285], ["As", "1a", 0, 0, 0.3658], ["As", "1b", "1/3", "2/3", 0.8869]]}}, "values": {"formation_energy_eV_per_atom": -0.381, "energy_above_hull_meV_per_atom": 7, "cohesive_energy_eV_per_atom": 2.73, "band_gap_eV": 0.2, "gap_is_direct": false, "least_direct_gap_eV": 0.35, "density_g_per_cm3": 6.38, "volume_Å3_per_atom": 23.26, "magnetic_order": "none", "formation_energy_with_spin_orbit_eV_per_atom": -0.344, "band_gap_with_spin_orbit_eV": 0.0, "states_at_fermi_level_with_spin_orbit_per_eV_per_atom": null, "dimensions_of_bonding": 3, "is_polar": true, "nearest_neighbours_Å": {"Zn–As": 2.59, "Mg–As": 2.62, "Pb–As": 3.11}, "neighbours": {"Mg": "4 As (3 at 2.62 and 1 at 2.63 Å) and 3 Zn at 3.11 Å [MgAs₄ tetrahedron]", "Zn": "4 As (3 at 2.59 and 1 at 2.71 Å) and 3 Mg at 3.11 Å [ZnAs₄ tetrahedron]", "Pb": "6 As (3 at 3.11 and 3 at 3.15 Å) [PbAs₆ octahedron, angles 86 to 93°]", "As1": "3 Zn at 2.59 Å, 1 Mg at 2.63 Å and 3 Pb at 3.15 Å", "As2": "3 Mg at 2.62 Å, 1 Zn at 2.71 Å and 3 Pb at 3.11 Å"}, "shortest_distances_of_other_pairs_Å": {"Zn–Pb": 3.67, "Mg–Pb": 3.67}, "lowest_mixture_of_other_formulas": [{"formula": "MgZn2As2", "space_group": "P-3m1", "share_of_atoms": 0.5, "formation_energy_eV_per_atom": -0.433, "structure_is_by_analogy": true}, {"formula": "Pb3As2", "space_group": "R-3m", "share_of_atoms": 0.333, "formation_energy_eV_per_atom": -0.115, "structure_is_from": "Alexandria"}, {"formula": "Mg3As2", "space_group": "Ia-3", "share_of_atoms": 0.167, "formation_energy_eV_per_atom": -0.794, "structure_is_from": "the Materials Project"}], "energy_above_that_mixture_meV_per_atom": 7}, "notes_on_the_results": {"notes": ["The values with spin–orbit coupling rest on a further run, with no atom moved. All the others leave it out. In our tests on four compounds of Pb, formation energies lay 0.12 eV per atom below measured enthalpies on average without the coupling, and 0.03 below with it. Its states at the Fermi level have no value with spin–orbit coupling, since the mesh of k-points doesn't resolve so few.", "With a gap as narrow as this crystal's, r²SCAN can put the wrong valley lowest, as it does in Ge.", "Through its 4 As, Mg shares edges with 3 Zn and 3 Pb, and corners with 6 Mg (Mg–As–Mg 110°) and 6 Pb. Through its 4 As, Zn shares edges with 3 Mg and 3 Pb, and corners with 6 Zn (Zn–As–Zn 112°) and 6 Pb. Through its 6 As, Pb shares edges with 3 Mg, 3 Zn and 6 Pb, and corners with 6 Mg and 6 Zn.", "The formation energy is relative to hcp Mg, hcp Zn, fcc Pb and black As (not its usual form).", "No moments survive from a start with parallel spins.", "The band gap is indirect, from A to H. The least direct gap lies at A.", "With spin–orbit coupling it has no gap, as the valence and conduction bands overlap by at least 0.26 eV."]}, "run_times": {"relaxation_and_ground_state": ["The learned potential PET-MAD, first guess at the structure, which DFT may not use (5 atoms): 11 s on 4 vCPUs (Intel Xeon).", "r²SCAN single point, 5 runs (5 atoms): from 8 s (144 k-points, light settings) to 18 s (576 k-points) on 4 vCPUs (Intel Xeon), summing to 55 s.", "r²SCAN relaxation, 3 runs (5 atoms): from 13 s (81 k-points, 7 steps) to 26 s (196 k-points, 6 steps) on 4 vCPUs (Intel Xeon), summing to 58 s.", "r²SCAN single point with band energies, 2 runs (5 atoms, 243 k-points): 18 s (bands at 139 k-points) and 18 s (bands at 40 k-points) on 4 vCPUs (Intel Xeon).", "r²SCAN+SOC single point with band energies (5 atoms, 144 k-points, bands at 9 k-points): 20 s on 4 vCPUs (Intel Xeon).", "r²SCAN+SOC single point with density of states (5 atoms, 196 k-points, 1,568-point k-mesh for the density of states): 18 s on 16 vCPUs (Intel Xeon).", "Together these used 17 vCPU-minutes."]}}